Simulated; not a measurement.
{"formula": "RhCuZnGa", "space_group": "F-43m", "property": "Bader charges", "method": {"name": "r²SCAN, with Bader's analysis of the density", "program": "our DFT code", "known_error": "In our tests on over 100 crystals, our DFT code's and VASP's mean charges of an element differed by 0.01 e in the median, and by about 0.3 e at most, in perchlorates, where our DFT code's match a calculation with all the electrons."}, "notes": ["A Bader charge is not an oxidation state: in a salt it's usually smaller, and in an alloy it also counts how the atoms share the space.", "Our own script averages the atoms' charges, and gives any maximum of the density on a bond between two like atoms of a non-metal or metalloid to those atoms.", "Electrons between the atoms, as in an electride, count as an atom's unless the density has a maximum there."], "values": {"mean_charges_e": {"Rh": -0.82, "Cu": 0.01, "Zn": 0.38, "Ga": 0.42}, "mean_basin_volumes_Å3": {"Rh": 17.3, "Cu": 11.9, "Zn": 11.2, "Ga": 12.2}}, "structure": {"cell": {"a": 5.947}, "sites": [["Rh", "4a", 0, 0, 0], ["Cu", "4b", 0.5, 0.5, 0.5], ["Zn", "4c", 0.25, 0.25, 0.25], ["Ga", "4d", 0.75, 0.75, 0.75]], "relaxed_in": "r²SCAN", "starting_structure": "a calculated one from the Alexandria database"}, "ground_state": {"method": "r²SCAN", "program": "our DFT code", "energy_above_hull_meV_per_atom": 75, "magnetic_order": "none"}, "run_times": {"this_property": ["Our DFT code, r²SCAN single point with Bader charges (4 atoms, 16×16×16 k-mesh): 24 s on 4 vCPUs (Intel Xeon)."]}}